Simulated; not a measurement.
{"formula": "CuP3O9", "space_group": "Cc", "property": "surface energy and band edges", "of": {"face": "(2 0 -1)", "terminations": ["O, with O at 0.21 Å, P at 0.36 Å, half a plane of O at 0.53 Å and PO2 at 1.64 Å beneath it as cut", "half a plane of O, with O at 1.26 Å, PO at 1.49 Å, Cu at 1.82 Å, O at 1.96 Å, PO2 at 2.14 Å and 2 O at 3.23 Å beneath it as cut"]}, "method": {"name": "r²SCAN on a slab, with HSE06 for the band edges that are marked so", "program": "dft"}, "notes": ["The cut isn't flat, but goes round some atoms.", "The cut breaks 6.3 Cu–O (1.96 to 1.99 Å) and 2.1 P–O (1.59 Å) bonds per nm², for the two new faces together.", "The slab's two sides differ, so its energy and stress are their means, and any pair of numbers is in the order of the terminations.", "The slab is bare and stoichiometric. A learned potential (PET-OMat) chose its cut and starting positions, from which r²SCAN relaxed it, with its middle held.", "The remaining notes are on the crystal's structure and ground state.", "r²SCAN can choose the wrong magnetic order, or give one to a crystal that really has none."], "caution": "Some of these results are doubtful; see the notes after them.", "structure": {"cell": {"a": 12.91, "b": 6.388, "c": 9.269, "beta": 126.81}, "sites": [["Cu", "4a", 0, 0.2398, 0], ["P", "4a", 0.1345, 0.1022, 0.8203], ["P", "4a", 0.2435, 0.4534, 0.7368], ["P", "4a", 0.3646, 0.086, 0.6791], ["O", "4a", 0.0211, 0.1115, 0.8257], ["O", "4a", 0.1211, 0.038, 0.1813], ["O", "4a", 0.1546, 0.4017, 0.0852], ["O", "4a", 0.1629, 0.3303, 0.7866], ["O", "4a", 0.2659, 0.0539, 0.01], ["O", "4a", 0.2802, 0.2855, 0.6477], ["O", "4a", 0.3584, 0.4602, 0.4103], ["O", "4a", 0.3975, 0.0235, 0.3444], ["O", "4a", 0.4754, 0.1461, 0.6769]], "relaxed_in": "r²SCAN", "starting_structure": "a calculated one from the Alexandria database", "slab": {"atoms": 78, "thickness_A": 19.2, "surface_cell": {"a": 6.39, "b": 8.13, "gamma": 113.1}}}, "values": {"mean_surface_energy_J_per_m2": null, "ionisation_energy_eV": null, "electron_affinity_eV": null}, "ground_state": {"method": "r²SCAN", "program": "dft", "energy_above_hull_meV_per_atom": 20, "magnetic_order": "ferromagnetic", "kind_of_order_is_decided_in_this_method": false}, "notes_on_the_results": {"notes": ["The slab, or the cell that it's set against, may not have kept the crystal's state of spins and orbitals, since the slab has under a quarter of that cell's gap. So its figures are unreliable, and none is given as a value.", "The remaining notes are on the crystal's structure and ground state.", "The magnetic order is undecided, since the lowest states are too close to rank with confidence.", "The gap depends on the order: in r²SCAN and on the same k-points, another state, with opposed spins and no net moment, has a gap that is 0.15 eV wider.", "Without a U, the gap in r²SCAN of a compound with moments on an open d shell can be several times too narrow."], "on_the_method": {"known_error": "None applies, since it gives no value."}}, "run_times": {"this_property": ["The learned potential PET-OMat, first guess at the structure, which DFT may not use (26 atoms): 10 s on 4 vCPUs (Intel Xeon).", "The learned potential PET-OMat, screening and relaxations of candidate slabs, 5 runs: from 2.0 min (at most 96 atoms, 1 face) to 8.7 min (at most 200 atoms, 6 faces) on 16 vCPUs (AMD EPYC), summing to 22 min.", "r²SCAN single point, 35 runs (spin-polarised): from 13 s (26 atoms, 45 k-points) to 22 min (130 atoms, 40 k-points, cell with vacuum) on 16 vCPUs, summing to 2.9 h.", "r²SCAN relaxation in a fixed cell, 15 runs (spin-polarised, cell with vacuum): from 66 s (52 atoms, 6 k-points, 8 steps) to 27 min (130 atoms, 20 k-points, 9 steps) on 16 vCPUs, summing to 90 min.", "HSE06 single point with band energies (26 atoms, 30 k-points, bands at 5 k-points, spin-polarised): 81 s on 16 vCPUs (AMD EPYC).", "r²SCAN single point with band energies, 3 runs (spin-polarised): from 9 s (26 atoms, 30 k-points, bands at 1 k-point) to 42 min (130 atoms, 40 k-points, bands at 17 k-points, cell with vacuum) on 16 vCPUs, summing to 61 min.", "HSE06 single point, 5 runs (spin-polarised, cell with vacuum): from 5.1 min (52 atoms, 9 k-points) to 11 min (78 atoms, 6 k-points) on 16 vCPUs, summing to 35 min.", "Together these used 103 vCPU-hours.", "These runs were for 6 cuts of its faces together."]}}